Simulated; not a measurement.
{"step": "SiI2N(C(CH3)(NCH3))(CH3)* → Me-amd* + SiI2*", "abbreviations": {"Me-amd": "N,N'-dimethylacetamidinate, C4H9N2"}, "face": "CsCl-type RuSi(110)", "about": "Part of a network of reactions for the thermal atomic layer deposition of RuSi on itself. The slab was cut from the crystal at rev-vdW-DF2's lattice (a = 2.931 Å), and is 6.3 Å thick, with its lowest 50% of atoms held and Ru and Si outermost. In rev-vdW-DF2 it had the lowest surface energy of 8 endings of 5 low-index faces that aren't polar, each in its smallest cell, at chemical potentials midway between those of the film's equilibria with its two neighbouring solids. In rev-vdW-DF2's tests of this slab with Cl, CO and an adatom, a finer k-mesh than the energies' moved an energy of adsorption by up to 0.03 eV (1.5%), a wider cell (where the site was the same) by 0.02 eV (1.1%), and more held layers by 0.04 eV (2.2%), where the percentages are of those energies' mean size. The film is taken to be this form of the crystal, though it may grow in another, or be amorphous.", "method": "Plane-wave PAW DFT in our DFT code. rev-vdW-DF2 made the structures and vibrations, from starts that learned potentials proposed, and r²SCAN+rVV10, optB88-vdW and RPBE are single points on those structures. optB88-vdW is close kin to rev-vdW-DF2, so their agreement shows little, and RPBE has no dispersion, so it binds large fragments too weakly. A star marks what is adsorbed. Each fragment is alone in its cell on a clean face, where a film that grows is crowded and rough. Energies are electronic, with no zero-point energy unless they say so. The slab is Ru32Si32, with its lowest 32 atoms held, in a cell of 0.97 nm² by 25 Å, with a dipole correction. Its k-mesh is 2×2 shifted for structures and 3×3 for energies, which are extrapolated from a Gaussian smearing of 0.2 eV. Each energy had a search for lower electronic states. rev-vdW-DF2's also tested for a magnet, and the other methods have spin only where it found one. Wavenumbers are with the slab held still, so by the reduced mass the stretch of a bond to one of its atoms is too low, by up to about half where that atom is much the lighter. Reactants and products are each at their lowest found, and apart, from runs that aren't among those timed here. Atoms count as bonded within 1.22 times the sum of their covalent radii plus 0.1 Å, and hollows of different stacking aren't told apart.", "search": "The learned potential PET-MAD began 18 scans and 40 guesses with the bonds half made, and refined the lowest, which it also tried at 24 other places. Another learned potential climbed from 32 copies of the lowest tops. DFT tried 3 of the lowest paths, and a lower one may exist. Moves between sites and conformers are taken to be faster than the step. One calculator jumped between all these structures, which is the likely cause of any warning on its trajectory's energy.", "known_errors": ["Against 15 barriers of small molecules on Ru, Rh, Ir and NiAl, derived from measurements (three are those of functionals that match molecular beams, one of them RPBE), the mean absolute error was 0.41 eV (46% of the mean size) in rev-vdW-DF2, 0.50 (55%) in r²SCAN+rVV10, 0.35 (39%) in optB88-vdW and 0.16 (18%) in RPBE. On average rev-vdW-DF2 put the 7 from the gas 0.56 eV (77%) too low, the 5 splittings on the surface 0.29 eV (31%) too low and the 3 recombinations 0.28 eV (22%) too high. In rev-vdW-DF2, 29 differences between them of over 0.2 eV (0.87 on average) were 58% off, and 86% had the right sign. So rev-vdW-DF2 missed our pass mark (0.2 eV and 25%, with differences under 50% off and 85% right in sign). RPBE met it. Trends between faces are barely tested. No measured case had a halogen, a precursor or a large ligand, or was on Mo or a silicide.", "A random 162 steps were searched again on PET-MAD alone, about three times as hard and from another seed. In rev-vdW-DF2 its top was over 0.1 eV lower (about 14% of a typical barrier) in 24, and that much higher in 11. Only 10 of the lower ones were converged saddles that lead to the products, and those were at most 0.5 eV lower.", "As a test of the program alone, VASP made r²SCAN+rVV10 single points on the same structures for 1099 steps of smaller fragments without spin. Its barriers differed from our DFT code's by a mean 0.004 eV (0.6% of their mean size), and by at most 0.03."], "outcome": "The top is a saddle that was converged on DFT's forces, with a negative curvature along its mode. DFT relaxations from its two sides gave the structures before and after it. Those could stop at 0.05 eV/Å, so either may be a shelf and no true minimum.", "top_above_the_reactants_eV": {"rev-vdW-DF2": 0.44, "r²SCAN+rVV10": 0.56, "optB88-vdW": 0.49, "RPBE": 0.55, "range": "0.12 eV, 24% of their mean size (0.12 eV without RPBE)"}, "reaction_energy_eV": {"rev-vdW-DF2": 0.27, "r²SCAN+rVV10": 0.39, "optB88-vdW": 0.48, "RPBE": 0.47, "range": "0.21 eV, 52% of their mean size (0.21 eV without RPBE)", "signs": "agree"}, "rates": {"about": "By transition-state theory, at kT/h over the highest in free energy of the top and the two sides, with no tunnelling, diffusion or count of equivalent paths. Where two fragments meet, a constant is per site, and is to be multiplied by both coverages. The adsorbate's atoms vibrate harmonically on a rigid slab, with imaginary modes and those under 50 cm⁻¹ raised to that, which understates the entropy of what is loosely bound.", "°C": [200, 300, 400], "forward": {"rev-vdW-DF2_zero_point_change_to_the_top_eV": -0.02, "rev-vdW-DF2_prefactor_over_the_top_at_300_°C_per_s": "2.0e+12", "log10_rate_constant_per_s": {"rev-vdW-DF2": [7.8, 8.6, 9.2], "r²SCAN+rVV10": [6.4, 7.5, 8.2], "optB88-vdW": [7.2, 8.1, 8.7], "RPBE": [6.5, 7.6, 8.3], "range": [1.4, 1.1, 1.0], "range_without_RPBE": [1.4, 1.1, 1.0]}}, "backward": {"rev-vdW-DF2_zero_point_change_to_the_top_eV": 0.02, "rev-vdW-DF2_prefactor_over_the_top_at_300_°C_per_s": "6.5e+11", "log10_rate_constant_per_s": {"rev-vdW-DF2": [9.9, 10.2, 10.4], "r²SCAN+rVV10": [9.8, 10.2, 10.4], "optB88-vdW": [11.6, 11.6, 11.6], "RPBE": [10.7, 10.9, 11.0], "range": [1.8, 1.4, 1.2], "range_without_RPBE": [1.8, 1.4, 1.2]}}}, "in_rev-vdW-DF2": {"apart": {"SiI2N(C(CH3)(NCH3))(CH3)*": "N to 1 Si; Si to 1 Ru; I to 1 Ru", "Me-amd*": "N to 1 Ru (×2)", "SiI2*": "I to 1 Ru (×2); Si to 1 Ru"}, "along_the_path": {"before": {"eV_against_the_top_on_the_structures_mesh": -0.43, "parting_N11–Si16_Å": 1.86, "bonded": "N to 1 Si; Si to 1 Ru; I to 1 Ru"}, "top": {"eV_against_the_top_on_the_structures_mesh": 0.0, "parting_N11–Si16_Å": 2.73, "bonded": "N to 1 Si; N to 1 Ru; Si to 1 Ru; I to 1 Ru"}, "after": {"eV_against_the_top_on_the_structures_mesh": -0.78, "parting_N11–Si16_Å": 4.34, "bonded": "N to 1 Si; N to 1 Ru; Si to 2 Ru and 2 Si; I to 2 Ru and 1 Si"}}, "at_the_top": {"bonds_to_the_slab_Å": {"N5–Si(s)": [1.86], "N11–Ru(s)": [2.22], "Si16–Ru(s)": [2.26], "I17–Ru(s)": [2.78]}, "own_bonds_Å": {"C1–N5": 1.47, "N5–C6": 1.34, "C6–C7": 1.5, "C6–N11": 1.35, "N11–C12": 1.47, "Si16–I17": 2.73, "Si16–I18": 2.54}, "bader_charge_e": -0.48, "bader_charges_e": {"C1": 0.31, "N5": -1.4, "C6": 0.99, "C7": 0.01, "N11": -1.07, "C12": 0.31, "Si16": 0.87, "I17": -0.28, "I18": -0.43}, "work_function_eV": {"clean": 5.14, "with_it": 3.95}, "d_band_centre_of_the_bonded_atoms_when_clean_eV": -1.33, "largest_move_of_a_slab_atom_Å": 0.52, "wavenumbers_cm-1": "88i 29 34 45 67 87 90 96 101 124 126 154 215 220 236 244 263 274 318 373 401 433 528 555 616 817 954 1003 1025 1080 1092 1110 1128 1152 1344 1364 1371 1399 1411 1427 1431 1443 1450 1458 1483 2903 2904 2949 2964 2973 3002 3003 3020 3064", "structure_Å": "C1 0.00 0.00 3.13; H2 -0.54 -0.20 4.07; H3 1.05 0.26 3.35; H4 0.01 -0.92 2.53; N5 -0.67 1.04 2.34; C6 -1.09 2.17 2.92; C7 -0.66 2.48 4.33; H8 -1.47 2.25 5.05; H9 -0.42 3.55 4.43; H10 0.22 1.90 4.62; N11 -1.87 3.02 2.23; C12 -2.33 4.22 2.95; H13 -2.63 3.99 3.99; H14 -3.20 4.63 2.44; H15 -1.55 5.00 2.96; Si16 -4.00 1.31 2.11; I17 -6.19 2.85 2.66; I18 -3.83 0.12 4.35; Si(s) -0.88 0.78 0.52; Ru(s) -1.71 3.13 0.02; Ru(s) -3.44 0.81 -0.02; Ru(s) -6.79 3.20 -0.03"}}, "notes": ["Past the top further bonds part, to give Me-amd* + SiI* + I*, so the path doesn't end at the equation's products, and any backward rate follows only from detailed balance."], "run_times": ["a search for a fragment's poses with the learned potential PET-MAD (82 atoms): 608 s on 16 vCPUs (AMD EPYC).", "a search for a step's saddles with the learned potential PET-MAD (82 atoms): 970 s on 16 vCPUs (Intel Xeon).", "rev-vdW-DF2 search for a saddle and its ends in our DFT code, with the learned potential PET-MAD choosing the steps, 2 runs (82 atoms): 455 to 1,021 s each on 16 vCPUs (Intel Xeon).", "rev-vdW-DF2 relaxation of a slab in our DFT code (64 atoms): 22 s on 16 vCPUs (AMD EPYC).", "rev-vdW-DF2 single point on a slab in our DFT code, with a search for lower electronic states, 3 runs (64 to 82 atoms): 13 to 374 s each on 16 vCPUs (AMD EPYC, Intel Xeon).", "r²SCAN+rVV10 single point on a slab in our DFT code, with a search for lower electronic states, 2 runs (64 to 82 atoms): 79 to 91 s each on 16 vCPUs (AMD EPYC).", "optB88-vdW single point on a slab in our DFT code, with a search for lower electronic states, 2 runs (64 to 82 atoms): 22 to 38 s each on 16 vCPUs (AMD EPYC).", "RPBE single point on a slab in our DFT code, with a search for lower electronic states, 2 runs (64 to 82 atoms): 19 to 57 s each on 16 vCPUs (AMD EPYC, Intel Xeon).", "searches for saddles and their ends with a learned potential, and not DFT (82 atoms): 31 s on one shared H100.", "rev-vdW-DF2 force constants of an adsorbate by finite differences in our DFT code, 3 runs (82 atoms): 520 to 869 s each on 16 vCPUs (AMD EPYC, Intel Xeon)."]}